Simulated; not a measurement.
{"formula": "Y3Sn7", "space_group": "Cmmm", "property": "Mössbauer parameters", "of": {"nucleus": "119Sn"}, "method": {"name": "r²SCAN", "program": "dft", "known_error": "In our tests its isomer shifts missed 27 measured ones by 0.12 mm/s on average, and its splittings were typically a quarter off, and too large for tin(II)."}, "notes": ["The parameters are for atoms at rest. Velocities are for the γ ray of 23.87 keV. The splitting has the sign of eQVzz, for the excited level's tabulated quadrupole moment Q of −132 mb (Stone, IAEA, INDC(NDS)-0833, 2021). A site's number counts its element's sites in the structure's order.", "The isomer shift is against CaSnO₃ or SnO₂, from the density at the nucleus by a straight line that is fitted to the measured shifts of 27 sites. How well it ranks similar crystals hasn't been tested.", "Spin–orbit coupling is left out, which can move the gradients at and beside Sn. In our tests it moved some heavy elements' by next to nothing, and Bi's in Bi₂Se₃ by over half.", "Where the asymmetry is near 1, the signs and Vzz's axis say little."], "values": {"sites": {"Sn1": {"isomer_shift_mm_per_s": 2.61, "quadrupole_splitting_mm_per_s": -1.91, "Vzz_1e21_V_per_m2": 23.0, "asymmetry": 0.01, "Vzz_axis": "along b"}, "Sn2": {"isomer_shift_mm_per_s": 2.3, "quadrupole_splitting_mm_per_s": -1.35, "Vzz_1e21_V_per_m2": 15.4, "asymmetry": 0.58, "Vzz_axis": "along c"}, "Sn3": {"isomer_shift_mm_per_s": 2.3, "quadrupole_splitting_mm_per_s": -1.22, "Vzz_1e21_V_per_m2": 13.9, "asymmetry": 0.6, "Vzz_axis": "along a"}, "Sn4": {"isomer_shift_mm_per_s": 2.17, "quadrupole_splitting_mm_per_s": -1.56, "Vzz_1e21_V_per_m2": 16.7, "asymmetry": 0.89, "Vzz_axis": "along b"}}, "mean_isomer_shift_mm_per_s": 2.31}, "structure": {"cell": {"a": 4.43, "b": 26.383, "c": 4.475}, "sites": [["Y", "2a", 0, 0, 0], ["Y", "4i", 0, 0.1864, 0], ["Sn", "2c", 0.5, 0, 0.5], ["Sn", "4i", 0, 0.4041, 0], ["Sn", "4j", 0, 0.0962, 0.5], ["Sn", "4j", 0, 0.2876, 0.5]], "relaxed_in": "r²SCAN", "starting_structure": "a guess, made by putting other elements into a known structure and scaling its cell"}, "ground_state": {"method": "r²SCAN", "program": "dft", "energy_above_hull_meV_per_atom": 37, "magnetic_order": "none"}, "notes_on_the_results": {"notes": ["By Löwdin's projections, Sn1's valence shell holds 1.54 s and 2.51 p electrons, of which the p orbital along the axis of Vzz holds 0.66 electrons, and the two across it 0.93 each on average; Sn2's valence shell holds 1.47 s and 2.64 p electrons, of which the p orbital along the axis of Vzz holds 0.75 electrons, and the two across it 0.95 each on average; Sn4's valence shell holds 1.44 s and 2.81 p electrons, of which the p orbital along the axis of Vzz holds 0.80 electrons, and the two across it 1.01 each on average. These counts move charge from anions to cations, so they compare only between sites with like neighbours, and to about 0.03 electron. In our tests such counts followed large changes of a gradient, but not always those of about 10%. In a few test crystals an s electron was worth about +3.6 mm/s of shift, and a p electron −0.4.", "The remaining notes are on the crystal's structure and ground state.", "Another structure of this formula, one built by analogy with a form of Tb₃Sn₇, in space group Cmmm too but with its atoms arranged differently, lies 18 meV per atom below the crystal."]}, "run_times": {"this_property": ["r²SCAN single point with electric field gradients, 2 runs (10 atoms): 7 s (720 k-points) and 40 s (1,600 k-points) on 16 vCPUs.", "r²SCAN single point (10 atoms, 432 k-points): 12 s on 16 vCPUs (AMD EPYC).", "Together these used 16 vCPU-minutes."]}}